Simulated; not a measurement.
{"formula": "TiCrFeGa", "space_group": "F-43m", "property": "effective masses", "method": {"name": "r²SCAN without spin–orbit coupling or phonons, as the bare bands' conductivity masses, averaged over each edge's carriers at 300 K", "program": "The DFT code and BoltzTraP2 26.3.1", "known_error": "We have no test on magnets, whose masses depend strongly on the functional."}, "notes": ["The distance to the next band is the least at one k-point, among the states within 0.1 eV of the edge.", "A density-of-states mass is that of one band with both spins which would hold as many carriers.", "Spin–orbit coupling splits a degenerate valence top, and in our tests on nine cubic crystals made the holes' density-of-states mass 1.8 times lighter.", "The moments are held in their order, which a real crystal may have lost at 300 K. Another order, even of nearly the same energy, can halve or double a heavy mass.", "Coordinates of k are in the reciprocal axes of the conventional cell.", "The remaining notes are on the crystal's structure and ground state.", "r²SCAN puts the magnetic metals Cr, Fe and Co too low in energy beside many of their compounds, so one that has been made can seem unstable, most of all where that element is among its competing phases.", "r²SCAN can choose the wrong magnetic order, or give one to a crystal that really has none."], "caution": "Some of these results are doubtful; see the notes after them.", "values": {"electron_mass_mₑ": 1.1, "electron_density_of_states_mass_mₑ": 3.6, "effective_density_of_conduction_states_at_300_K_per_cm3": 1.7e+20, "conduction_bottom_at": "near k = (0.53, 0.53, 0)", "distance_to_the_next_conduction_band_of_its_spin_eV": 0.49, "distance_to_the_conduction_bottom_of_the_other_spin_eV": 0.41, "hole_mass_mₑ": 0.52, "hole_density_of_states_mass_mₑ": 0.66, "effective_density_of_valence_states_at_300_K_per_cm3": 1.3e+19, "valence_top_at": "Γ", "distance_to_the_next_valence_band_of_its_spin_eV": 0.0, "distance_to_the_valence_top_of_the_other_spin_eV": 0.83}, "structure": {"cell": {"a": 5.953}, "sites": [["Ti", "4a", 0, 0, 0], ["Cr", "4c", 0.25, 0.25, 0.25], ["Fe", "4d", 0.75, 0.75, 0.75], ["Ga", "4b", 0.5, 0.5, 0.5]], "relaxed_in": "r²SCAN", "starting_structure": "a calculated one from the Open Quantum Materials Database"}, "ground_state": {"method": "r²SCAN", "program": "dft", "energy_above_hull_meV_per_atom": 58, "magnetic_order": "ferromagnetic"}, "notes_on_the_results": {"notes": ["Three bands of one spin meet at the valence top, to within 5 meV.", "HSE06 puts the conduction bottom at X, so the electrons' masses may differ from these.", "The gap of these bands, 0.24 eV, is well under HSE06's, 0.91, but HSE06 can overstate the gaps of such compounds, so either may be the nearer.", "The real crystal may be a metal, without these band edges.", "The remaining notes are on the crystal's structure and ground state.", "Calculated moments can open a gap as narrow as this crystal's in one that is really a metal, as r²SCAN's do in TaSe₂, though a real gap may also be wider."]}, "run_times": {"this_property": ["r²SCAN single point with band energies, 7 runs (4 atoms, 9×9×9 k-mesh, spin-polarised): from 8 s (bands at 45 k-points) to 24 s (bands at 320 k-points) on 4 vCPUs (AMD EPYC), summing to 1.7 min.", "BoltzTraP2, band interpolation and Boltzmann transport (4 atoms, 8 bands, 503 irreducible k-points): 60 s on 4 vCPUs (AMD EPYC).", "Together these used 11 vCPU-minutes."]}}